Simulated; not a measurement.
{"formula": "C12H7FO3", "space_group": "P-1", "property": "refractive index and optical absorption", "method": {"name": "r²SCAN+rVV10 by independent particles, moved to HSE06's gap, without excitons, local fields, phonons or spin–orbit coupling", "program": "dft", "known_error": "In our tests on three crystals of molecules or rare-gas atoms the refractive index was 6 to 9% too high, partly because their relaxed cells are denser than the measured ones."}, "notes": ["Local fields, which are strong in a molecule or a molecular ion, would lower the index most along its bonds, and can halve the birefringence, though they hardly changed a carbonate's.", "The onsets rest on HSE06's gap, which is too narrow in such crystals, and leave out excitons, which lower a real edge and so take back much of that error, or reverse it. In our two tests, that gap lay 0.3 and 0.4 eV above the measured edge of absorption.", "Coordinates of k are in the reciprocal axes of the conventional cell.", "The remaining notes are on the crystal's structure and ground state.", "In a crystal of molecules, the gap in r²SCAN+rVV10 was typically 35 to 45% narrower than by G₀W₀ in our tests."], "structure": {"cell": {"a": 3.667, "b": 6.195, "c": 18.867, "alpha": 91.73, "beta": 92.65, "gamma": 91.23}, "sites": [["C", "2i", -0.0165, 0.4044, 0.4065], ["C", "2i", 0.0554, 0.2753, 0.8233], ["C", "2i", 0.0879, 0.5655, 0.6647], ["C", "2i", 0.1045, 0.4206, 0.769], ["C", "2i", 0.1349, 0.7915, 0.5674], ["C", "2i", 0.1617, 0.219, 0.9541], ["C", "2i", 0.1875, 0.3437, 0.889], ["C", "2i", 0.2681, 0.7188, 0.711], ["C", "2i", 0.2779, 0.6208, 0.7791], ["C", "2i", 0.3127, 0.9439, 0.6132], ["C", "2i", 0.3845, 0.9153, 0.6847], ["C", "2i", 0.423, 0.6874, 0.8474], ["H", "2i", 0.017, 0.0668, 0.9414], ["H", "2i", 0.0206, 0.3105, 0.9945], ["H", "2i", 0.08, 0.8811, 0.1838], ["H", "2i", 0.0896, 0.8279, 0.512], ["H", "2i", 0.1299, 0.5253, 0.4399], ["H", "2i", 0.4327, 0.1869, 0.9771], ["H", "2i", 0.5254, 0.0397, 0.7175], ["O", "2i", 0.0115, 0.6166, 0.2994], ["O", "2i", 0.3585, 0.5385, 0.9006], ["O", "2i", 0.4058, 0.1489, 0.1343], ["F", "2i", 0.423, 0.132, 0.5852]], "relaxed_in": "r²SCAN+rVV10", "starting_structure": "a measured one from the Crystallography Open Database"}, "values": {"refractive_index_at_long_wavelengths": 1.88, "electronic_permittivity": 3.54, "refractive_index_at_589_nm": 1.97, "refractive_index_at_589_nm_by_polarisation": {"at 29° from a": 1.51, "at 41° from b": 2.02, "at 26° from c": 2.29}, "birefringence_at_long_wavelengths": 0.634, "birefringence_at_589_nm": 0.777, "abbe_number": 12, "onset_of_direct_absorption_at_1_per_μm_eV": 3.69, "onset_above_band_gap_eV": 0.25, "onset_of_direct_absorption_at_10_per_μm_eV": 3.7, "direct_absorption_at_589_nm_per_μm": 0, "efficiency_of_an_ideal_solar_cell_0.5_μm_thick_by_direct_absorption_percent": 0.5}, "ground_state": {"method": "r²SCAN+rVV10", "program": "dft", "energy_above_hull_meV_per_atom": 268, "magnetic_order": "none"}, "notes_on_the_results": {"notes": ["Every transition is moved up by 0.67 eV, which makes the least direct gap 3.69 eV, as in HSE06. The band gap in HSE06 is 3.44 eV, and without phonons nothing is absorbed between the two.", "The transition across r²SCAN+rVV10's least direct gap, at the zone-boundary point k = (0, 0, 0.5), is allowed: its Kane energy 2|p|²/m is 1.12 eV, as a mean over polarisations. That is summed over the 2 transitions within about 0.03 eV of the lowest.", "Some polarisation reaches 1 per μm at 3.69 eV, and at 4.44 eV all of them do, a spread of 0.75 eV. The first polarisation lies at 45° from c and the last at 19° from a, 72° apart.", "Up to 11 eV, the mean ε₂, smoothed by 0.1 eV, has 6 peaks, of which the lowest in energy and the most prominent are 6.3 at 4.0 eV, 3.4 at 4.6 eV, 3.3 at 6.0 eV and 3.2 at 6.6 eV.", "The remaining notes are on the crystal's structure and ground state.", "Its volume ends 5% smaller than in the measured structure from which it began. The calculation leaves out thermal and zero-point expansion."]}, "run_times": {"this_property": ["HSE06 single point with band energies (46 atoms, 24 k-points, bands at 4 k-points): 51 s on 32 vCPUs (Intel Xeon).", "r²SCAN+rVV10 single point with independent-particle optics (46 atoms, 48 k-points, 12-point k-mesh for the optics, 187 bands, k·p interpolation between the k-points): 31 s on 16 vCPUs (Intel Xeon).", "r²SCAN+rVV10 single point with independent-particle optics (46 atoms, 48 k-points, 1 k-point for the optics, 64 empty bands): 43 s on 16 vCPUs (Intel Xeon).", "Together these used 47 vCPU-minutes."]}}